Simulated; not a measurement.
{"material": "amorphous Al₅₄Y₃₁Si₁₅ oxide", "family": "amorphous high-κ oxides", "design": {"base": "Al", "second": "Y", "second_percent": 31, "third": "Si", "third_percent": 15, "fourth": null, "fourth_percent": 0, "nitrogen": 0}, "nominal_atomic_percent": {"Al": 20.97, "O": 61.17, "Si": 5.83, "Y": 12.04}, "method": "One cell of this glass, which learned potentials quenched from the melt and DFT then relaxed. One cell's values scatter about the glass's. Springs kept the hot anions from pairing. So fast a quench leaves more disorder than a real glass has, and the composition may really crystallise or unmix. VASP then calculated the cells in r²SCAN+rVV10 at one k-point, without spin. A cell counts as relaxed if no force is over 0.15 eV/Å. A learned potential proposes how the ions follow a strain or a field, and directions in which it slides are pinned. That can leave one cell's modulus a fifth too high. The moduli are Voigt's averages, an upper bound. Neighbours are counted within 1.32 times the cation's usual distance to its three nearest anions, and their means are over the cations. The mean bond length averages each kind of bond's median. The formation energy is from the elements' crystals and molecules, whose runs had their own cutoff and k-meshes, with no correction. The electrons' responses are plain r²SCAN's. The spectrum is of independent electrons on a finer mesh, with the empty bands raised by HSE06's shift. Tauc's line is fitted where α is 30,000 to 200,000 per cm, and no gap is given where it ends well below the cells' lowest transitions. The index is at 633 nm, from ε∞ in a finite field, with that spectrum's dispersion.", "check_against_measurements": {"summary": "Against measurements on dense films and bulk glasses of oxides and oxynitrides, this method's mean error, and its root-mean-square error in a change, were: density 1% low and 5% (45 cases); Young's modulus 18% low and 21% (29 cases); index 1% high and 3% (34 cases); dielectric constant κ 3% low and 37% (76 cases); Tauc gap 13% low and 23% (31 cases, and 1 with no value). Over amorphous materials of all sorts, they were 1% high and 2% for 50 bond lengths, and 1% high and 13% for 53 coordination numbers. No formation energy or thermal conductivity was compared.", "properties": {"density": {"bar": "met", "least_change_taken_as_resolved": "12%"}, "Young's modulus": {"bar": "missed, with an error in a change of 21% (23% among films), against a bar of 11% and 64% for predicting no change", "least_change_taken_as_resolved": "26%"}, "refractive index": {"bar": "missed, with an error in a change of 4.1% among films, against a bar of 3.5% and 19% for predicting no change", "least_change_taken_as_resolved": "7%"}, "dielectric constant κ": {"bar": "missed, with an error in a change of 37% (45% among films), against a bar of 15% and 90% for predicting no change", "least_change_taken_as_resolved": "57%"}, "Tauc gap": {"bar": "missed, with an error in a change of 23%, against a bar of 9% and 39% for predicting no change", "least_change_taken_as_resolved": "26%"}, "mean bond length": {"bar": "missed, with an error in a change of 2.7% among films, against a bar of 2% and 22% for predicting no change", "least_change_taken_as_resolved": "4%"}, "mean coordination number": {"bar": "missed, with an error in a change of 13% (15% among films), against a bar of 10% and 69% for predicting no change", "least_change_taken_as_resolved": "17%"}}}, "atoms_in_the_cell": {"Al": 20, "O": 60, "Si": 6, "Y": 12}, "density_g_per_cm3": 3.769, "youngs_modulus_gpa": 135.411, "mean_coordination": 5.079, "mean_bond_length_angstrom": 2.013, "formation_energy_ev_per_atom": -3.42, "bulk_modulus_gpa": 100.899, "shear_modulus_gpa": 53.047, "failures": [], "structure_from_the_learned_potential": {"cubic_cell_side_angstrom": 10.654, "positions_angstrom": {"Al": [[7.371, 7.21, 7.523], [2.527, 6.755, 8.394], [5.009, 2.91, 4.563], [5.63, 4.617, 7.302], [1.102, 9.288, 9.413], [1.145, 5.763, 5.772], [4.039, 9.28, 7.977], [1.103, 1.99, 2.501], [0.665, 8.945, 4.141], [3.176, 8.0, 5.526], [10.345, 6.353, 8.502], [2.365, 10.356, 0.944], [8.949, 9.755, 2.651], [7.75, 2.507, 6.678], [0.077, 3.505, 7.547], [9.263, 7.128, 4.741], [7.176, 1.577, 3.669], [7.845, 4.593, 9.442], [2.828, 3.429, 5.792], [6.724, 6.617, 4.961]], "O": [[4.55, 3.919, 3.195], [3.737, 7.104, 4.133], [10.422, 2.098, 1.414], [7.094, 6.252, 9.031], [0.474, 2.238, 4.144], [4.773, 9.311, 2.878], [7.694, 2.963, 2.585], [1.696, 2.96, 6.999], [7.135, 8.97, 8.031], [6.768, 8.055, 0.689], [4.34, 9.06, 6.249], [9.285, 9.949, 0.978], [10.438, 8.267, 5.49], [3.467, 1.994, 5.044], [0.358, 5.271, 7.28], [0.998, 7.508, 8.884], [2.377, 6.842, 6.584], [8.02, 5.688, 4.252], [10.624, 0.458, 6.206], [9.891, 7.346, 0.65], [7.084, 3.727, 7.902], [5.113, 10.612, 8.403], [4.191, 7.015, 1.635], [0.176, 2.577, 9.06], [9.564, 5.109, 9.451], [8.895, 8.095, 3.259], [6.689, 2.669, 5.208], [7.485, 0.017, 2.858], [9.118, 7.455, 8.002], [5.37, 1.42, 3.407], [6.139, 6.155, 6.554], [6.951, 4.815, 0.581], [9.354, 3.225, 6.496], [8.37, 3.027, 10.452], [1.998, 3.375, 1.919], [1.422, 6.007, 1.098], [1.643, 8.71, 0.472], [2.392, 9.844, 8.282], [2.205, 9.276, 4.806], [3.313, 2.692, 9.737], [2.212, 0.595, 2.493], [1.288, 0.344, 10.335], [4.024, 4.659, 0.535], [2.16, 4.707, 4.827], [7.364, 0.018, 9.899], [10.337, 10.389, 3.678], [3.992, 7.679, 8.84], [4.757, 4.86, 8.788], [2.291, 5.175, 9.164], [8.72, 1.511, 4.638], [9.552, 4.856, 2.079], [6.1, 2.135, 0.754], [6.167, 7.121, 3.404], [10.45, 5.819, 4.7], [4.006, 0.189, 0.648], [0.932, 7.936, 2.777], [7.867, 7.742, 5.792], [10.102, 9.833, 8.914], [4.529, 3.919, 6.142], [7.589, 0.813, 7.364]], "Si": [[3.531, 4.279, 9.691], [7.273, 3.207, 1.02], [6.712, 10.537, 8.41], [0.769, 7.471, 1.246], [10.247, 1.022, 4.774], [4.727, 7.715, 2.964]], "Y": [[0.156, 4.167, 0.505], [4.072, 2.458, 1.457], [3.76, 0.044, 4.266], [5.31, 6.516, 10.433], [9.292, 9.506, 6.895], [8.504, 8.564, 10.076], [9.344, 3.924, 4.027], [2.941, 5.31, 2.669], [6.037, 10.356, 1.179], [9.659, 1.055, 10.348], [8.087, 6.442, 2.014], [2.063, 1.415, 8.547]]}}, "structure_relaxed_by_dft": {"cubic_cell_side_angstrom": 10.641, "positions_angstrom": {"Al": [[7.357, 7.209, 7.514], [2.525, 6.749, 8.383], [5.006, 2.917, 4.552], [5.627, 4.604, 7.29], [1.097, 9.271, 9.398], [1.143, 5.767, 5.765], [4.041, 9.272, 7.969], [1.094, 1.976, 2.503], [0.669, 8.938, 4.136], [3.177, 7.999, 5.523], [10.331, 6.348, 8.49], [2.364, 10.337, 0.943], [8.941, 9.742, 2.651], [7.756, 2.503, 6.652], [0.081, 3.508, 7.539], [9.251, 7.122, 4.731], [7.174, 1.578, 3.673], [7.836, 4.587, 9.421], [2.821, 3.425, 5.783], [6.712, 6.613, 4.956]], "O": [[4.553, 3.922, 3.179], [3.723, 7.101, 4.128], [10.401, 2.089, 1.414], [7.098, 6.256, 9.027], [0.458, 2.241, 4.139], [4.773, 9.305, 2.878], [7.694, 2.956, 2.585], [1.696, 2.955, 6.997], [7.12, 8.966, 8.022], [6.754, 8.044, 0.697], [4.351, 9.054, 6.241], [9.256, 9.935, 0.975], [10.425, 8.261, 5.483], [3.457, 2.001, 5.014], [0.363, 5.271, 7.271], [0.996, 7.497, 8.879], [2.372, 6.846, 6.577], [8.009, 5.685, 4.248], [10.628, 0.462, 6.217], [9.883, 7.337, 0.644], [7.088, 3.726, 7.882], [5.1, 10.616, 8.393], [4.17, 7.013, 1.624], [0.169, 2.578, 9.051], [9.554, 5.102, 9.437], [8.89, 8.088, 3.252], [6.68, 2.684, 5.202], [7.48, 0.015, 2.872], [9.104, 7.443, 7.979], [5.374, 1.425, 3.409], [6.139, 6.142, 6.551], [6.94, 4.807, 0.576], [9.355, 3.231, 6.478], [8.361, 3.021, 10.438], [1.99, 3.361, 1.921], [1.42, 5.985, 1.094], [1.639, 8.694, 0.468], [2.387, 9.82, 8.263], [2.205, 9.275, 4.808], [3.294, 2.678, 9.735], [2.208, 0.591, 2.49], [1.283, 0.335, 10.323], [4.021, 4.644, 0.542], [2.156, 4.706, 4.823], [7.359, 0.018, 9.887], [10.32, 10.38, 3.684], [3.994, 7.669, 8.825], [4.773, 4.833, 8.787], [2.3, 5.169, 9.15], [8.693, 1.493, 4.675], [9.538, 4.855, 2.068], [6.093, 2.127, 0.759], [6.151, 7.101, 3.394], [10.441, 5.819, 4.687], [4.006, 0.18, 0.644], [0.942, 7.922, 2.778], [7.851, 7.742, 5.779], [10.085, 9.812, 8.908], [4.519, 3.91, 6.136], [7.578, 0.827, 7.355]], "Si": [[3.533, 4.264, 9.682], [7.264, 3.204, 1.021], [6.701, 10.537, 8.397], [0.772, 7.453, 1.244], [10.231, 1.023, 4.786], [4.714, 7.707, 2.956]], "Y": [[0.159, 4.145, 0.495], [4.06, 2.451, 1.456], [3.774, 0.041, 4.273], [5.302, 6.505, 10.43], [9.281, 9.498, 6.886], [8.485, 8.548, 10.061], [9.341, 3.93, 4.015], [2.929, 5.298, 2.665], [6.041, 10.342, 1.179], [9.637, 1.048, 10.329], [8.067, 6.437, 2.007], [2.053, 1.403, 8.534]]}}, "run_times": ["melt and quench on the learned potential PET-MAD-S 1.6 (with VASP's single points, to correct its pressure), 6 runs (98 to 103 atoms): 5,229 to 5,602 s each on 4 vCPUs (AMD EPYC).", "r²SCAN+rVV10 relaxation in VASP, 6 runs (98 to 103 atoms): 229 to 615 s each on 16 vCPUs (AMD EPYC, Intel Xeon).", "r²SCAN response to a field in VASP, 4 runs (98 to 103 atoms): 617 to 1,925 s each on 16 vCPUs (AMD EPYC, Intel Xeon).", "r²SCAN+rVV10 force constants in VASP, 4 runs (98 to 103 atoms): 399 to 804 s each on 16 vCPUs (AMD EPYC).", "r²SCAN+rVV10 elastic constants in VASP, 6 runs (98 to 103 atoms): 697 to 1,077 s each on 16 vCPUs (AMD EPYC, Intel Xeon).", "HSE06 levels in VASP, 4 runs (98 to 103 atoms): 125 to 216 s each on 16 vCPUs (AMD EPYC, Intel Xeon).", "r²SCAN optical spectrum in VASP, 4 runs (98 to 103 atoms): 670 to 828 s each on 16 vCPUs (AMD EPYC)."]}